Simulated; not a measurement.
{"series": "Guests put into the same voids of amorphous Ni₅₀Zr₅₀, in which only the guest changes", "guest": "Y", "host": "amorphous Ni₅₀Zr₅₀", "what": "One extra Y atom, put in turn into each cell's roomiest void and the roomiest that lies 4.5 Å or more from that, and the lowest way that was found out of the place in which it comes to rest. That can be the site of a host atom, which it has pushed away. These are single hops, often uphill or with neighbours moving too, and not a path across the film.", "method": "Plane-wave PAW DFT in our DFT code, in neutral cells at the host's own lattice, with a Gaussian smearing of 0.1 eV and no vibrational terms. r²SCAN relaxed the atoms to about 0.025 eV/Å, and ran climbing-image elastic bands to 0.06, at the one k-point (¼, ¼, ¼) and without the program's default test that a top has only one unstable direction. Its energies are single points with a search for lower electronic states, on a shifted 2×2×2 mesh, with a smooth cutoff centred on 510 eV, and are extrapolated to no smearing. PBEsol and RPBE have the same structures, scaled to the host's volume in that functional, with no relaxation or search of their own, so a very low barrier can come out negative. They start from r²SCAN's state, or for a foreign guest from V to Ni afresh, with a moment on it.", "search": "The learned potential PET-MAD-S 1.6 let the guest fall, up to six times, to any lower state that it found within 2 Å or behind a barrier under 0.3 eV. It then pulled it in up to 16 directions until it rested in a well 2 Å or more away, and relaxed up to six of those paths. r²SCAN ran up to four of the lowest. From r²SCAN's start, another learned potential then made bands to up to 32 points around the guest, and r²SCAN ran up to three of the lowest. Where r²SCAN met a lower start, both searches proposed again from there, for up to six rounds in all. r²SCAN's lowest band from the last start that moves the guest 1.8 Å or more is given, with any that ends in a well preferred.", "definitions": "The solution energy is the cell's with the guest, less the host's and that of an atom of the guest's element. Where the host relaxed to a lower state once the guest was taken out, that state is the reference (host_settled_by_eV). The barrier is the path's top over its start, and the top over the element is the sum of those two. Any settling of the glass along the path counts in its top and end. An element's reference is its crystal, relaxed in each functional: hexagonal close-packed Y (μB an atom: 0.7 in r²SCAN, though the real metal is no magnet). A rate is (kT/h) exp(−barrier/kT), with that prefactor assumed, for a guest that is already at the start. It ignores the hop back, and so is no rate of diffusion. Neighbours lie within 0.45 Å of the sum of the two covalent radii. Charges and volumes are Bader's, and are null where the program warned of unstable basins at or beside the guest, and for Be, whose charges proved erratic. Moments are Hirshfeld's, and in a host that is otherwise no magnet a small one on the cell alone may be an artefact. atoms_near lists those within 3.6 Å of the guest, by their x, y and z from it in Å. band is at the one k-point, and gives each image's distance of the guest from its start in Å, and its energy in eV. Of the other bands, an unfinished one was usually stopped as too high, so its top is no saddle, and one to no well ends under 0.05 eV below its top. band's_warnings are the program's own codes. estimated_change_at_a_relaxed_volume_eV comes from the pressures and the bulk modulus, and isn't included in any value.", "lab_check": "This missed its check. In 16 scored cases in glasses of metals alone, the main method's mean barrier was on average 48% from the measured activation energy of diffusion (Hahn et al., 1987; Dörner and Mehrer, 1991; Sharma et al., 1994; Faupel et al., 2003; Rigoni et al., 2024), and too low in all, where our mark was 20%. So these single hops' barriers and rates shouldn't be taken for those of long-range diffusion. Changes between guests in one glass were off by a mean of 0.18 eV, or 65% of their measured size, and 8 of the 8 over 0.3 eV had the right sign. Ag's mean barrier in CuZr was 32% over a doubtful measurement that we had set aside beforehand. No solution energy was checked.", "known_errors": "Sites differ, so in nitrides and carbides a case's mean solution energy has a standard error of about 0.24 eV (34% of its typical size), and its mean barrier one of 0.23 eV (18%). In other hosts those are 0.16 eV (26%) and 0.18 eV (16%). A missed path leaves a barrier too high, and a missed site leaves a solution energy too high and usually its barrier too low. A settling of the glass that no run exposed counts as binding, and leaves a solution energy too low. The later rounds of the search lowered the first round's top by over 0.1 eV in 161 of 791 voids. In 5% of hops the motion across the top is chiefly the host's, so the barrier of the guest's own step may differ. In 15 cases, a search twice as hard from another seed moved 90 solution energies by a mean of 0.24 eV (31% of their mean size): 22 down and 14 up by over 0.1 eV, and at worst by 2.0. It moved 88 barriers by a mean of 0.29 eV (22% of their mean size): 22 down and 24 up by over 0.1 eV, and at worst by 2.5. It moved those 15 cases' mean barriers by a mean of 0.16 eV (12% of their mean size). Going from the one k-point to the mesh moved 1309 barriers of voids and vacancies by a mean of 0.05 eV (5% of their mean size), and a 3×3×3 mesh then moved 16 voids' barriers by a mean of 0.02 eV (1% of their mean size). VASP's r²SCAN, on the same structures, differed from 23 barriers by a mean of 0.005 eV (0.5% of their mean size). The test of a top's order left 13 voids' barriers unchanged, 12 of them in metallic glasses. Three more, in trial cells of nitrides, gave no comparison, as the repeat found a lower start. No larger cell was tried.", "the_host": {"cells": "3 periodic cells with no surface, chosen from four or five for a low energy and no strong Bragg peak, though so small a cell can be partly ordered or demixed. Learned potentials quenched them from the melt (NEP89, under 1 GPa, at about 1, 20 and 30 K/ps). The learned PET-MAD-S 1.6 annealed each briefly and kept whichever of 380 or more local disturbances, swaps of unlike atoms among them, lowered it, and r²SCAN relaxed it to about zero stress. Such a glass can still settle further, and a deposited film can be more porous, less pure or crystalline.", "atoms_in_a_cell": {"Ni": 50, "Zr": 50}, "in_r²SCAN_without_spin": {"density_g_cm3": 7.52, "one_cell's_rough_bulk_modulus_GPa": 140, "states_at_the_Fermi_level_per_eV_and_atom": 0.84, "mean_Bader_charges_e": {"Ni": -1.28, "Zr": 1.28}}}, "over_the_voids": {"solution_energy_eV": {"count": 6, "mean": {"r²SCAN": 0.75, "PBEsol": 0.7, "RPBE": 0.72}, "r²SCAN's_range": [0.09, 1.26], "r²SCAN's_standard_error": 0.17, "methods'_agreement_beyond_0.05_eV": {"on_each_member's_sign": {"agree": 6, "disagree": 0}, "on_each_pair's_order": {"agree": 14, "disagree": 0, "too_close_to_tell": 1}}}, "barrier_eV": {"count": 6, "mean": {"r²SCAN": 1.39, "PBEsol": 1.39, "RPBE": 1.32}, "r²SCAN's_range": [0.56, 2.16], "r²SCAN's_standard_error": 0.28, "methods'_agreement_beyond_0.05_eV": {"on_each_member's_sign": {"agree": 6, "disagree": 0}, "on_each_pair's_order": {"agree": 15, "disagree": 0}}}, "top_over_the_element_eV": {"count": 6, "mean": {"r²SCAN": 2.15, "PBEsol": 2.08, "RPBE": 2.04}, "r²SCAN's_range": [1.65, 2.79], "r²SCAN's_standard_error": 0.2, "methods'_agreement_beyond_0.05_eV": {"on_each_member's_sign": {"agree": 6, "disagree": 0}, "on_each_pair's_order": {"agree": 14, "disagree": 0, "too_close_to_tell": 1}}}}, "voids": [{"cell": 1, "solution_energy_eV": {"r²SCAN": 0.09, "PBEsol": 0.09, "RPBE": 0.1}, "barrier_eV": {"r²SCAN": 1.65, "PBEsol": 1.66, "RPBE": 1.57}, "top_over_the_element_eV": {"r²SCAN": 1.74, "PBEsol": 1.75, "RPBE": 1.68}, "end_over_start_eV": {"r²SCAN": 0.08, "PBEsol": -0.02, "RPBE": -0.01}, "log10_of_the_hop's_rate_per_s": {"100 °C": {"r²SCAN": -9.5, "PBEsol": -9.5, "RPBE": -8.4, "spread": 1.1}, "400 °C": {"r²SCAN": 0.8, "PBEsol": 0.7, "RPBE": 1.4, "spread": 0.7}}, "in_r²SCAN": {"start's_distance_from_the_void_Å": 1.1, "at_the_start": {"neighbours": {"Ni": {"count": 7, "shortest_Å": 2.62, "mean_Å": 2.88}, "Zr": {"count": 9, "shortest_Å": 3.03, "mean_Å": 3.42}}, "charge_e": 1.4, "volume_Å³": 15.0, "moment_μB": 0.0, "atoms_near": "Ni 2.32 0.16 -1.22; Ni -0.19 -2.56 -0.62; Ni -2.67 0.54 0.36; Ni -1.66 1.46 -1.69; Ni -0.22 0.19 2.83; Zr 2.32 0.14 1.95; Zr -2.27 -1.26 -1.84; Ni 1.04 2.58 1.63; Zr -1.52 2.27 1.77; Ni -2.53 -2.03 0.57; Zr 0.13 -2.65 1.96; Zr 0.36 3.19 -1.00; Zr 0.31 0.79 -3.31; Zr 1.64 -2.06 -2.46"}, "host_atoms_displaced_over_1_Å_at_the_start": {"Ni": 1, "Zr": 1}, "rise_in_the_cell's_pressure_on_insertion_GPa": 2.43, "estimated_change_at_a_relaxed_volume_eV": {"solution_energy": -0.22, "barrier": -0.1}, "at_the_top": {"neighbours": {"Ni": {"count": 5, "shortest_Å": 2.43, "mean_Å": 2.84}, "Zr": {"count": 9, "shortest_Å": 3.05, "mean_Å": 3.41}}, "charge_e": 1.37, "volume_Å³": 16.0, "moment_μB": 0.0, "atoms_near": "Ni 0.82 -0.55 -2.22; Ni -2.58 -0.57 -0.18; Ni 0.36 1.38 2.43; Ni -2.24 1.91 -0.21; Zr 1.64 -1.09 2.33; Zr -1.86 0.16 -2.48; Zr 2.40 1.89 0.69; Zr -2.22 0.67 2.32; Ni 2.45 1.33 -1.85; Zr 3.30 -0.81 -0.61; Zr -1.36 -2.85 -1.70; Zr -2.11 -2.54 1.44"}, "moving_most_across_the_top": "the guest", "at_the_end": {"neighbours": {"Ni": {"count": 6, "shortest_Å": 2.73, "mean_Å": 2.86}, "Zr": {"count": 9, "shortest_Å": 3.02, "mean_Å": 3.38}}, "charge_e": 1.44, "volume_Å³": 15.3, "moment_μB": 0.0}, "jump_Å": 3.26, "neighbours_left_behind": 9, "other_atoms_that_moved_over_1_Å": ["Zr 3.1", "Ni 3.0", "Zr 2.9"], "band": [[0.0, 0.0], [0.1, 0.16], [0.4, 0.6], [0.9, 1.44], [1.7, 1.78], [2.3, 1.7], [2.6, 1.63], [2.8, 1.25], [2.9, 0.63], [3.1, 0.3], [3.3, 0.16]], "other_bands'_tops_eV": ["1.97 (unfinished)", "2.59 (unfinished)"], "proposed_paths_that_gave_no_band": 1, "moved_with_spin": false, "rise_in_the_cell's_pressure_from_start_to_top_GPa": 0.49}}, {"cell": 1, "took_the_site_of_a_host_atom": "Zr", "solution_energy_eV": {"r²SCAN": 1.09, "PBEsol": 1.05, "RPBE": 1.02}, "barrier_eV": {"r²SCAN": 0.56, "PBEsol": 0.55, "RPBE": 0.5}, "top_over_the_element_eV": {"r²SCAN": 1.65, "PBEsol": 1.59, "RPBE": 1.52}, "end_over_start_eV": {"r²SCAN": -0.75, "PBEsol": -0.75, "RPBE": -0.67}, "log10_of_the_hop's_rate_per_s": {"100 °C": {"r²SCAN": 5.3, "PBEsol": 5.5, "RPBE": 6.2, "spread": 0.9}, "400 °C": {"r²SCAN": 8.9, "PBEsol": 9.1, "RPBE": 9.4, "spread": 0.5}}, "in_r²SCAN": {"start's_distance_from_the_void_Å": 1.5, "at_the_start": {"neighbours": {"Ni": {"count": 5, "shortest_Å": 2.69, "mean_Å": 2.77}, "Zr": {"count": 10, "shortest_Å": 2.91, "mean_Å": 3.44}}, "charge_e": 1.38, "volume_Å³": 15.3, "moment_μB": 0.0, "atoms_near": "Ni 0.26 -1.38 -2.29; Ni 1.13 0.83 2.37; Ni 1.91 2.00 0.16; Ni 1.91 -1.99 -0.45; Ni -2.38 1.03 -1.22; Zr -2.70 -0.65 0.87; Zr 0.48 -2.04 2.21; Zr 2.48 0.29 -1.93; Zr 0.19 2.79 -1.66; Zr 0.09 3.10 1.66; Zr 3.29 -0.15 1.37"}, "host_atoms_displaced_over_1_Å_at_the_start": {"Ni": 1, "Zr": 2}, "rise_in_the_cell's_pressure_on_insertion_GPa": 2.81, "estimated_change_at_a_relaxed_volume_eV": {"solution_energy": -0.29, "barrier": 0.0}, "at_the_top": {"neighbours": {"Ni": {"count": 7, "shortest_Å": 2.68, "mean_Å": 3.01}, "Zr": {"count": 9, "shortest_Å": 2.89, "mean_Å": 3.45}}, "charge_e": 1.35, "volume_Å³": 15.6, "moment_μB": 0.0, "atoms_near": "Ni 0.00 -2.02 -1.75; Ni 1.93 -1.86 0.29; Zr 2.63 0.50 -1.11; Ni -2.54 1.08 -0.89; Zr -2.48 0.02 1.52; Ni 0.72 0.85 2.72; Ni 1.78 2.17 0.91; Zr 0.27 3.03 -0.93; Zr 0.22 -1.69 2.81; Zr -2.51 -1.91 -1.06; Ni 1.05 0.20 -3.20; Ni -1.82 3.00 0.51"}, "moving_most_across_the_top": "Ni, 2.7 Å from the guest", "at_the_end": {"neighbours": {"Ni": {"count": 6, "shortest_Å": 2.86, "mean_Å": 3.13}, "Zr": {"count": 10, "shortest_Å": 2.94, "mean_Å": 3.41}}, "charge_e": 1.32, "volume_Å³": 16.7, "moment_μB": 0.0}, "jump_Å": 2.59, "neighbours_left_behind": 5, "other_atoms_that_moved_over_1_Å": ["Ni 2.1", "Ni 1.7", "Zr 1.7", "Ni 1.5", "Ni 1.4", "Zr 1.3", "Ni 1.3"], "band": [[0.0, 0.0], [0.2, 0.16], [0.9, 0.63], [1.6, 0.19], [2.1, -0.33], [2.4, -0.66], [2.6, -0.8]], "other_bands'_tops_eV": ["0.63", "0.63", "0.75"], "moved_with_spin": false, "rise_in_the_cell's_pressure_from_start_to_top_GPa": -0.02}}, {"cell": 2, "took_the_site_of_a_host_atom": "Ni", "solution_energy_eV": {"r²SCAN": 0.79, "PBEsol": 0.8, "RPBE": 0.86}, "barrier_eV": {"r²SCAN": 1.38, "PBEsol": 1.37, "RPBE": 1.3}, "top_over_the_element_eV": {"r²SCAN": 2.17, "PBEsol": 2.17, "RPBE": 2.16}, "end_over_start_eV": {"r²SCAN": 0.84, "PBEsol": 0.88, "RPBE": 0.86}, "log10_of_the_hop's_rate_per_s": {"100 °C": {"r²SCAN": -5.8, "PBEsol": -5.7, "RPBE": -4.7, "spread": 1.1}, "400 °C": {"r²SCAN": 2.8, "PBEsol": 2.9, "RPBE": 3.4, "spread": 0.6}}, "in_r²SCAN": {"start's_distance_from_the_void_Å": 1.7, "at_the_start": {"neighbours": {"Ni": {"count": 6, "shortest_Å": 2.58, "mean_Å": 3.02}, "Zr": {"count": 8, "shortest_Å": 2.86, "mean_Å": 3.19}}, "charge_e": 1.18, "volume_Å³": 15.9, "moment_μB": 0.0, "atoms_near": "Ni 2.26 -0.99 0.75; Ni 0.39 2.74 0.56; Zr -2.50 0.20 1.37; Ni 0.54 -1.50 2.42; Ni 1.38 1.81 -1.90; Zr -1.25 2.22 -1.59; Zr 2.41 -0.51 -1.73; Zr 0.44 -3.04 -0.04; Zr 0.24 1.42 2.80; Zr -2.48 -0.98 -1.91; Ni -1.78 -2.43 1.45; Zr 2.97 1.80 0.48; Ni -0.12 -2.41 -2.55"}, "host_atoms_displaced_over_1_Å_at_the_start": {"Ni": 1}, "rise_in_the_cell's_pressure_on_insertion_GPa": 2.36, "estimated_change_at_a_relaxed_volume_eV": {"solution_energy": -0.2, "barrier": -0.05}, "at_the_top": {"neighbours": {"Ni": {"count": 4, "shortest_Å": 2.58, "mean_Å": 2.7}, "Zr": {"count": 8, "shortest_Å": 2.9, "mean_Å": 3.27}}, "charge_e": 1.11, "volume_Å³": 16.3, "moment_μB": 0.0, "atoms_near": "Ni 1.50 1.98 0.70; Ni -1.08 -1.27 2.09; Ni 0.59 -1.14 -2.37; Ni 1.20 -0.17 2.56; Zr 1.28 -2.56 0.49; Zr -1.98 0.65 -2.05; Zr -1.51 1.88 1.83; Zr 2.92 0.73 -0.96; Zr -0.29 3.31 -1.03; Zr -1.40 -2.80 -1.51; Zr -3.36 -0.90 0.87; Zr 0.73 1.34 -3.25"}, "moving_most_across_the_top": "the guest", "at_the_end": {"neighbours": {"Ni": {"count": 7, "shortest_Å": 2.58, "mean_Å": 2.95}, "Zr": {"count": 8, "shortest_Å": 2.89, "mean_Å": 3.44}}, "charge_e": 1.39, "volume_Å³": 15.4, "moment_μB": 0.0}, "jump_Å": 1.93, "neighbours_left_behind": 5, "other_atoms_that_moved_over_1_Å": ["Ni 2.9", "Zr 1.8", "Ni 1.7", "Ni 1.5", "Zr 1.3"], "band": [[0.0, 0.0], [0.3, 0.31], [0.8, 0.92], [1.1, 1.23], [1.4, 1.26], [1.6, 1.21], [1.6, 1.31], [1.7, 1.25], [1.8, 1.11], [1.9, 0.93], [1.9, 0.79]], "other_bands'_tops_eV": ["1.73", "1.95 (unfinished)", "2.25 (unfinished)", "3.09 (unfinished)"], "moved_with_spin": false, "rise_in_the_cell's_pressure_from_start_to_top_GPa": 0.27}}, {"cell": 2, "took_the_site_of_a_host_atom": "Ni", "solution_energy_eV": {"r²SCAN": 1.26, "PBEsol": 1.15, "RPBE": 1.13}, "barrier_eV": {"r²SCAN": 0.63, "PBEsol": 0.68, "RPBE": 0.62}, "top_over_the_element_eV": {"r²SCAN": 1.88, "PBEsol": 1.84, "RPBE": 1.75}, "end_over_start_eV": {"r²SCAN": -0.29, "PBEsol": -0.16, "RPBE": -0.15}, "log10_of_the_hop's_rate_per_s": {"100 °C": {"r²SCAN": 4.4, "PBEsol": 3.7, "RPBE": 4.5, "spread": 0.8}, "400 °C": {"r²SCAN": 8.5, "PBEsol": 8.0, "RPBE": 8.5, "spread": 0.5}}, "in_r²SCAN": {"start's_distance_from_the_void_Å": 2.0, "at_the_start": {"neighbours": {"Ni": {"count": 6, "shortest_Å": 2.64, "mean_Å": 2.98}, "Zr": {"count": 8, "shortest_Å": 3.08, "mean_Å": 3.34}}, "charge_e": 1.33, "volume_Å³": 16.5, "moment_μB": 0.0, "atoms_near": "Ni 0.53 0.03 -2.59; Ni 1.09 2.13 1.59; Ni 2.45 0.19 1.60; Ni -2.13 -0.67 -1.90; Ni -0.66 2.99 0.24; Zr 1.71 2.30 -1.13; Zr -2.99 -0.20 0.94; Zr 1.41 -2.36 1.54; Zr 0.00 -0.20 3.15; Zr -1.71 2.00 -1.88; Ni -1.57 -1.94 2.32; Zr -1.66 -2.90 -0.74; Zr 1.65 -2.20 -2.15"}, "host_atoms_displaced_over_1_Å_at_the_start": {"Ni": 5, "Zr": 2}, "rise_in_the_cell's_pressure_on_insertion_GPa": 2.69, "estimated_change_at_a_relaxed_volume_eV": {"solution_energy": -0.26, "barrier": -0.09}, "at_the_top": {"neighbours": {"Ni": {"count": 7, "shortest_Å": 2.65, "mean_Å": 3.13}, "Zr": {"count": 8, "shortest_Å": 3.12, "mean_Å": 3.35}}, "charge_e": 1.38, "volume_Å³": 16.9, "moment_μB": 0.0, "atoms_near": "Ni 0.36 0.37 -2.60; Ni 2.33 0.63 1.61; Ni -2.26 -0.27 -1.98; Ni 0.87 2.46 1.53; Zr -0.08 0.24 3.11; Zr 1.51 2.55 -1.12; Zr -3.05 0.38 0.92; Zr -1.81 -2.55 -0.97; Ni -1.73 -1.40 2.43; Zr 2.02 -1.99 1.72; Zr 1.60 -1.84 -2.25; Ni -0.86 3.36 0.25; Zr -1.82 2.32 -1.84; Ni 0.53 -3.51 0.05"}, "moving_most_across_the_top": "Ni, 5.7 Å from the guest", "at_the_end": {"neighbours": {"Ni": {"count": 4, "shortest_Å": 2.83, "mean_Å": 3.02}, "Zr": {"count": 11, "shortest_Å": 3.05, "mean_Å": 3.46}}, "charge_e": 1.35, "volume_Å³": 17.1, "moment_μB": 0.0}, "jump_Å": 2.4, "neighbours_left_behind": 5, "other_atoms_that_moved_over_1_Å": ["Zr 2.4", "Ni 2.1", "Ni 1.5", "Zr 1.4", "Zr 1.2", "Ni 1.2", "Zr 1.1", "Ni 1.1", "Zr 1.0"], "band": [[0.0, 0.0], [0.2, 0.2], [0.3, 0.57], [0.5, 0.64], [0.7, 0.59], [1.0, 0.43], [1.3, 0.43], [1.7, 0.49], [2.1, 0.38], [2.3, 0.28], [2.4, -0.38]], "moved_with_spin": false, "rise_in_the_cell's_pressure_from_start_to_top_GPa": 0.41}}, {"cell": 3, "took_the_site_of_a_host_atom": "Zr", "solution_energy_eV": {"r²SCAN": 0.8, "PBEsol": 0.69, "RPBE": 0.69}, "barrier_eV": {"r²SCAN": 1.98, "PBEsol": 1.88, "RPBE": 1.9}, "top_over_the_element_eV": {"r²SCAN": 2.79, "PBEsol": 2.57, "RPBE": 2.59}, "end_over_start_eV": {"r²SCAN": 1.53, "PBEsol": 1.49, "RPBE": 1.52}, "log10_of_the_hop's_rate_per_s": {"100 °C": {"r²SCAN": -13.9, "PBEsol": -12.5, "RPBE": -12.8, "spread": 1.4}, "400 °C": {"r²SCAN": -1.7, "PBEsol": -0.9, "RPBE": -1.1, "spread": 0.8}}, "in_r²SCAN": {"start's_distance_from_the_void_Å": 2.1, "at_the_start": {"neighbours": {"Ni": {"count": 6, "shortest_Å": 2.79, "mean_Å": 2.97}, "Zr": {"count": 10, "shortest_Å": 3.25, "mean_Å": 3.6}}, "charge_e": 1.53, "volume_Å³": 16.5, "moment_μB": 0.0, "atoms_near": "Ni -1.41 -0.76 -2.29; Ni 2.69 0.11 -1.00; Ni 0.56 -2.70 -0.80; Ni 1.01 -0.99 2.57; Ni -1.87 2.07 -0.96; Zr 2.43 1.75 1.26; Zr -1.91 2.01 1.79; Zr 2.78 -1.75 0.82; Ni 0.02 2.35 -2.43; Zr 0.87 0.10 -3.33"}, "host_atoms_displaced_over_1_Å_at_the_start": {"Ni": 3, "Zr": 4}, "rise_in_the_cell's_pressure_on_insertion_GPa": 2.81, "estimated_change_at_a_relaxed_volume_eV": {"solution_energy": -0.29, "barrier": -0.04}, "at_the_top": {"neighbours": {"Ni": {"count": 7, "shortest_Å": 2.54, "mean_Å": 2.89}, "Zr": {"count": 8, "shortest_Å": 3.13, "mean_Å": 3.38}}, "charge_e": 1.36, "volume_Å³": 15.0, "moment_μB": 0.0, "atoms_near": "Ni -1.23 -1.78 1.35; Ni -2.31 1.00 -0.51; Ni 2.35 -0.96 -0.53; Ni -0.12 1.44 -2.41; Ni -1.59 -1.87 -1.41; Zr 0.55 3.00 0.69; Zr 1.34 -2.14 1.88; Zr 0.67 -1.08 -2.88; Zr -1.95 0.98 2.46; Ni 0.22 -3.31 -0.10; Zr 2.74 0.75 1.73; Zr 2.44 1.39 -1.79; Ni 0.57 1.94 2.96"}, "moving_most_across_the_top": "Ni, 2.5 Å from the guest", "at_the_end": {"neighbours": {"Ni": {"count": 8, "shortest_Å": 2.54, "mean_Å": 2.99}, "Zr": {"count": 8, "shortest_Å": 3.03, "mean_Å": 3.29}}, "charge_e": 1.4, "volume_Å³": 14.8, "moment_μB": 0.0}, "jump_Å": 2.04, "neighbours_left_behind": 6, "other_atoms_that_moved_over_1_Å": ["Ni 3.3", "Zr 2.1", "Ni 1.7", "Zr 1.4", "Ni 1.3", "Zr 1.2", "Ni 1.2", "Zr 1.2", "Ni 1.1", "Zr 1.1", "Ni 1.0", "Ni 1.0", "Ni 1.0"], "band": [[0.0, 0.0], [0.2, 0.22], [0.6, 0.92], [0.8, 1.74], [1.2, 2.15], [1.8, 1.82], [2.0, 1.68]], "other_bands'_tops_eV": ["2.47", "2.76 (unfinished)"], "moved_with_spin": false, "rise_in_the_cell's_pressure_from_start_to_top_GPa": 0.17}}, {"cell": 3, "took_the_site_of_a_host_atom": "Ni", "solution_energy_eV": {"r²SCAN": 0.5, "PBEsol": 0.41, "RPBE": 0.49}, "barrier_eV": {"r²SCAN": 2.16, "PBEsol": 2.17, "RPBE": 2.04}, "top_over_the_element_eV": {"r²SCAN": 2.66, "PBEsol": 2.58, "RPBE": 2.53}, "end_over_start_eV": {"r²SCAN": 2.02, "PBEsol": 2.04, "RPBE": 1.95}, "log10_of_the_hop's_rate_per_s": {"100 °C": {"r²SCAN": -16.3, "PBEsol": -16.4, "RPBE": -14.6, "spread": 1.8}, "400 °C": {"r²SCAN": -3.0, "PBEsol": -3.1, "RPBE": -2.1, "spread": 1.0}}, "in_r²SCAN": {"start's_distance_from_the_void_Å": 1.4, "at_the_start": {"neighbours": {"Ni": {"count": 5, "shortest_Å": 2.6, "mean_Å": 2.89}, "Zr": {"count": 8, "shortest_Å": 2.95, "mean_Å": 3.25}}, "charge_e": 1.26, "volume_Å³": 16.2, "moment_μB": 0.0, "atoms_near": "Ni -1.01 1.70 -1.68; Ni 2.45 1.29 0.29; Ni 0.65 1.25 2.43; Ni -2.40 -1.28 1.11; Zr -0.07 -2.44 1.65; Zr -1.91 1.64 1.93; Zr -0.73 -1.88 -2.52; Zr 1.87 1.44 -2.21; Ni -0.70 -0.64 3.16; Zr 2.53 -1.65 -1.35; Zr 0.36 3.30 0.26; Zr 2.78 -0.65 1.78; Zr -3.16 0.31 -1.19"}, "host_atoms_displaced_over_1_Å_at_the_start": {"Ni": 2, "Zr": 1}, "rise_in_the_cell's_pressure_on_insertion_GPa": 2.27, "estimated_change_at_a_relaxed_volume_eV": {"solution_energy": -0.19, "barrier": -0.09}, "at_the_top": {"neighbours": {"Ni": {"count": 8, "shortest_Å": 2.61, "mean_Å": 3.06}, "Zr": {"count": 8, "shortest_Å": 2.96, "mean_Å": 3.37}}, "charge_e": 1.42, "volume_Å³": 15.7, "moment_μB": 0.0, "atoms_near": "Ni 2.22 -0.38 1.32; Ni 0.89 -0.49 -2.66; Ni -1.15 -2.60 -0.48; Zr -1.67 2.28 0.87; Ni -2.79 -1.00 -0.13; Ni 0.56 -2.38 1.73; Zr 1.35 -2.70 -0.67; Zr 1.78 2.00 -1.69; Ni 3.09 -0.11 -1.19; Ni 0.13 3.34 -0.26; Zr -1.82 -0.85 -2.68; Zr 0.46 0.18 3.40; Zr -1.85 -1.89 2.23; Ni -2.82 0.44 2.07"}, "moving_most_across_the_top": "Zr, 3.0 Å from the guest", "at_the_end": {"neighbours": {"Ni": {"count": 7, "shortest_Å": 2.65, "mean_Å": 3.01}, "Zr": {"count": 9, "shortest_Å": 3.01, "mean_Å": 3.39}}, "charge_e": 1.43, "volume_Å³": 15.7, "moment_μB": 0.0}, "jump_Å": 2.6, "neighbours_left_behind": 5, "other_atoms_that_moved_over_1_Å": ["Zr 2.5", "Zr 1.5", "Ni 1.5", "Ni 1.4"], "band": [[0.0, 0.0], [0.5, 0.36], [1.1, 0.94], [1.4, 1.5], [1.9, 2.04], [2.2, 2.08], [2.6, 1.96]], "other_bands'_tops_eV": ["2.09", "2.53 (unfinished)", "2.54 (unfinished)"], "moved_with_spin": false, "rise_in_the_cell's_pressure_from_start_to_top_GPa": 0.47}}], "run_times": ["a search for paths on the learned potential PET-MAD-S 1.6 (101 atoms): 2,617 s on 16 vCPUs (Intel Xeon).", "r²SCAN relaxations and elastic bands in our DFT code, for a guest in a void, 9 runs (101 atoms): 39 to 178 s each on one H100.", "searches for saddles and their ends with a learned potential, and not DFT, 6 runs (101 atoms): 6 to 100 s each on one shared H100.", "searches for lower electronic states, and single points in r²SCAN, PBEsol and RPBE, in our DFT code, 6 runs (101 atoms): 116 to 161 s each on one H100.", "r²SCAN relaxation of an element's crystal in our DFT code (2 atoms): 22 s on 8 vCPUs (AMD EPYC).", "PBEsol relaxation of an element's crystal in our DFT code (2 atoms): 14 s on 8 vCPUs (AMD EPYC).", "RPBE relaxation of an element's crystal in our DFT code (2 atoms): 13 s on 8 vCPUs (AMD EPYC).", "searches for lower electronic states, and single points in r²SCAN, PBEsol and RPBE, in our DFT code, 3 runs (100 atoms): 38 to 57 s each on one H200."]}